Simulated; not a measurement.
{"formula": "Ca9Mn2N8", "space_group": "Cm", "property": "phonon spectrum", "method": {"name": "harmonic phonons by finite displacements in r²SCAN", "program": "The DFT code for the forces and phonopy 4.13 for the interpolation, with our own scripts for the force constants and sums", "known_error": "Our tests against measurement had no spectrum whose electrons changed their state."}, "notes": ["Wavevectors q are in the reciprocal axes of the conventional cell.", "The remaining notes are on the crystal's structure and ground state.", "r²SCAN can choose the wrong magnetic order, or give one to a crystal that really has none."], "caution": "Some of these results are doubtful; see the notes after them.", "values": {"has_imaginary_modes": null, "highest_frequency_cm-1": null, "mean_frequency_cm-1": null, "zero_point_energy_meV_per_atom": null, "vibrational_entropy_J_per_K_mol_atoms": null, "isochoric_heat_capacity_J_per_K_mol_atoms": null}, "structure": {"cell": {"a": 17.818, "b": 4.921, "c": 7.843, "beta": 110.73}, "sites": [["Ca", "2a", 0, 0, 0], ["Ca", "2a", 0.0532, 0, 0.4375], ["Ca", "2a", 0.141, 0, 0.8742], ["Ca", "2a", 0.2818, 0, 0.6526], ["Ca", "2a", 0.4266, 0, 0.2174], ["Ca", "2a", 0.4965, 0, 0.6744], ["Ca", "2a", 0.6582, 0, 0.2593], ["Ca", "2a", 0.7978, 0, 0.002], ["Ca", "2a", 0.87, 0, 0.47], ["Mn", "2a", 0.2615, 0, 0.2329], ["Mn", "2a", 0.6601, 0, 0.6405], ["N", "2a", 0.1557, 0, 0.1989], ["N", "2a", 0.2835, 0, 0.0332], ["N", "2a", 0.3477, 0, 0.4405], ["N", "2a", 0.5732, 0, 0.4446], ["N", "2a", 0.6472, 0, 0.8379], ["N", "2a", 0.7521, 0, 0.616], ["N", "2a", 0.9319, 0, 0.1993], ["N", "2a", 0.9993, 0, 0.6981]], "relaxed_in": "r²SCAN", "starting_structure": "a calculated one from the Materials Project"}, "ground_state": {"method": "r²SCAN", "program": "dft", "energy_above_hull_meV_per_atom": 84, "magnetic_order": "ferrimagnetic"}, "notes_on_the_results": {"notes": ["The spectrum isn't settled, since shifts of the atoms by about 0.003 Å changed the energy or the moments by more than harmonic forces allow.", "So the following numbers, which the forces give all the same, don't count as values. They may be far off, and show neither that the crystal is stable nor that it would distort. They were found by frozen waves at 6 distinct wavevectors, interpolated by phonopy from a superlattice that is at least 9 Å across. The lowest mode is 34i cm⁻¹ at q = (1/2, 1/2, 1/2).", "At Γ the optical modes are at 76, 110, 118, 119, 128, 143, 146, 150, 155, 159, 168, 170, 171, 176, 177, 182, 189, 202, 208, 211, 224, 229, 230, 246, 248, 251, 263, 268, 269, 286, 289, 301, 311, 318, 325, 328, 333, 341, 343, 365, 370, 371, 380, 390, 413, 441, 457, 480, 612, 639, 680, 699, 762 and 874 cm⁻¹. No mode elsewhere is higher.", "On the zone's boundary, where a wave doubles the cell, the lowest mode at each point is 34i cm⁻¹ at q = (1/2, 1/2, 1/2), 16i cm⁻¹ at q = (1/2, 1/2, 0), 36 cm⁻¹ at q = (0, 0, 1/2), 42 cm⁻¹ at q = (1, 0, 1/2) and 58 cm⁻¹ at q = (1, 0, 0).", "With every imaginary mode, which is 0.2% of all, taken as a real one of the same size, the sums over the zone give a mean frequency of 296 cm⁻¹, a zero-point energy of 55.1 meV per atom, and at 298 K an entropy of 22.9 and a heat capacity of 20.6 J/(K·mol of atoms). The lowest gap in the spectrum runs from 472 to 479 cm⁻¹.", "The remaining notes are on the crystal's structure and ground state.", "The crystal's relaxation moved far from the starting structure.", "The crystal's relaxation began in space group C2/m with 19 atoms in the primitive cell, and didn't keep that symmetry.", "Against the structure on which the magnetic orders were first compared, the lowest one's relaxation strains the crystal by up to 1.2% and shifts atoms by up to 0.62 Å.", "Calculated moments can open a gap as narrow as this crystal's in one that is really a metal, as r²SCAN's do in TaSe₂, though a real gap may also be wider."]}, "run_times": {"this_property": ["r²SCAN single point, 305 runs (spin-polarised): from 44 s (19 atoms, 128 k-points) to 6.3 min (38 atoms, 64 k-points) on 16 vCPUs, summing to 17 h.", "phonopy, phonon spectrum and thermal properties from given force constants (19 atoms): 3 s on 4 vCPUs (AMD EPYC).", "Together these used 275 vCPU-hours."]}}